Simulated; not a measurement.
{"material": "amorphous SiO₂/largely crystalline HfO₂ with an oxide layer of 75% Ti and 25% Sn", "family": "dipole layers between amorphous silica and largely crystalline hafnia", "design": {"dopant": "Sn", "codopant": "Ti", "share": 75}, "added_cations_1e14_per_cm2": {"Sn": 1.81, "Ti": 5.44}, "method": "Learned potentials made this structure. NEP89 quenched the two films, and PET-MAD relaxed them, and then, with every mass set to 25 u, melted the middle of the stack at 5000 K, held it at 3200 K for 4.5 ps, cooled it to 1400 K in 9 ps and then to 100 K, and relaxed it. r²SCAN at 500 eV (PAW, Γ point, dipole correction) then relaxed it for up to 12 steps, towards 0.12 eV/Å. Atoms tagged 0 stayed where the potentials put them, and those tagged 2 moved as one body. The undoped stacks' and crystalline oxides' values were calculated beforehand in the DFT code, with the same PAW files. A threshold shift is the vacuum step of a blank, which is the same stack with a layer of HfO₂, less this stack's.", "check_against_measurements": "This method missed its check: for six elements, differences between mean shifts were 0.32 V off, where 0.25 was allowed and predicting no change gives 0.44. That supports a large change's direction, and not its size. The other quantities are unchecked. No measured shift was compared for Sn. Measured with Ti alone, in other stacks: about +0.25 V for 1 nm of its oxide (Maeng et al., Applied Physics Letters 96, 082905, 2010).", "limits": "There is no silicon channel, gate metal or fixed charge, and the layer was put at the interface by hand. The potentials have no explicit long-range electrostatics. PET-MAD's energies favour large dipoles more than r²SCAN's do, so it probably exaggerates differences between layers. The slab's free faces can set its gap. The melt's height is fixed by an assumed volume for each oxide, which the added thickness mostly repeats.", "note": "This is one small glass. Its step scatters from glass to glass by 0.6 to 1.2 V, depending on the layer, so only the mean of many is a prediction. A state's shares are as the DFT code divides it among the atoms, and another division would give other shares.", "zero_of_the_shifts": "The blank only adds HfO₂ to HfO₂, which should shift nothing, yet its vacuum step lies 0.26 ± 0.05 V from that of the stack with no layer, for an unknown cause. So the zero of these shifts is unsure by about that much, and those from the blank were mostly more negative than the measured ones. This layer's mean shift is negative from the blank and positive from the stack with no layer, so the calculation doesn't show which way it moves a threshold.", "threshold_shift_of_all_cells_V": {"mean": -0.15, "standard_error": 0.065, "cells": 123, "mean_from_the_stack_with_no_layer": 0.126}, "r2SCAN": {"vacuum_step_hafnia_less_silica_eV": -1.38, "slab_gap_eV": 2.694, "highest_filled_state_shares": {"O": 0.93, "Si": 0.0, "Hf": 0.06, "Sn": 0.0, "Ti": 0.0}, "lowest_empty_state_shares": {"O": 0.25, "Si": 0.01, "Hf": 0.01, "Sn": 0.03, "Ti": 0.7}, "threshold_shift_V": 0.415, "largest_force_left_eV_per_angstrom": 0.129, "dopants": {"Sn": {"effective_coordination_number": 4.66, "oxygen_bond_angstrom": 2.011, "share_of_its_oxygens_on_Si": 0.3, "share_of_its_oxygens_on_Hf": 0.4}, "Ti": {"effective_coordination_number": 4.49, "oxygen_bond_angstrom": 1.873, "share_of_its_oxygens_on_Si": 0.3, "share_of_its_oxygens_on_Hf": 0.45}}, "Si_O_Si_bridges": 41, "oxygens_on_one_Si": 14, "O_O_bonds": 0}, "HSE06_on_that_structure": {"vacuum_step_hafnia_less_silica_eV": -1.445, "slab_gap_eV": 3.85}, "structure_from_the_learned_potentials": {"cell_angstrom": [10.5, 10.5, 29.0], "elements": "O Si Si Si O O O Si O O O O O O O Si O O Si Si O O Si O O Si O O Si O Si O Si O Si O O O Si O O O O O Si Si O O O Si O O O O Si O O Si O O O O O Si O Si O Si Si Si O O O O Hf O O O Hf Hf O Hf O Hf Hf O O Hf O O O O Hf O O O O Hf Hf O O O Hf O O Hf O O O O Hf O Hf Hf O O Hf Hf Hf O O O O O O O O O Hf O O Hf Hf Hf Hf O O O O Hf O O O O O Sn O O Ti O O O Ti O O O Ti O O Ti Sn O Ti O Ti O O O", "tags": "000101011001010100111011011100010111100000010000100101010111101011000101121212111112222212121112122222221121222112121211212212111121221211222111111111111111111111111111", "positions_angstrom": [[7.743, 0.365, 5.597], [9.655, 6.299, 8.216], [7.18, 1.645, 6.472], [5.976, 8.092, 13.226], [1.966, 5.513, 5.8], [2.721, 4.1, 9.738], [10.245, 7.582, 7.431], [2.182, 9.539, 10.356], [0.664, 10.076, 10.604], [6.762, 8.245, 5.403], [7.498, 1.3, 8.05], [9.177, 1.18, 9.961], [8.402, 5.485, 7.566], [7.158, 2.384, 17.073], [0.429, 5.288, 8.138], [7.991, 0.811, 11.004], [3.124, 0.401, 6.824], [3.268, 7.054, 7.562], [3.346, 9.302, 12.389], [2.351, 5.022, 11.051], [9.702, 9.403, 14.777], [9.973, 4.476, 5.846], [5.158, 5.891, 11.234], [5.982, 7.097, 11.964], [5.882, 6.712, 7.39], [10.105, 6.094, 11.035], [2.373, 9.11, 13.67], [7.191, 10.135, 10.178], [1.796, 0.036, 7.694], [5.55, 1.588, 6.273], [4.544, 6.226, 8.148], [2.747, 8.263, 11.222], [3.195, 3.532, 8.24], [9.308, 6.658, 9.741], [0.242, 3.449, 12.026], [6.974, 2.01, 11.306], [9.747, 4.523, 11.282], [1.057, 1.199, 8.588], [6.973, 10.341, 8.599], [4.412, 6.795, 5.264], [4.245, 4.676, 7.766], [9.366, 8.758, 5.412], [4.045, 2.17, 8.349], [1.203, 6.144, 10.716], [7.913, 9.271, 5.992], [8.308, 4.665, 6.168], [7.144, 5.593, 5.365], [2.264, 9.379, 8.739], [3.642, 5.682, 11.764], [2.872, 6.86, 5.984], [5.365, 10.351, 8.241], [4.944, 6.35, 9.697], [7.734, 9.245, 7.641], [3.116, 0.061, 11.333], [6.051, 6.814, 5.778], [0.664, 2.214, 11.075], [7.751, 3.126, 6.142], [3.482, 2.035, 14.697], [0.225, 7.177, 14.79], [4.44, 2.636, 13.579], [2.259, 7.802, 16.382], [1.903, 3.441, 7.228], [9.615, 7.03, 12.28], [0.908, 4.65, 6.705], [1.681, 4.165, 12.251], [3.867, 4.286, 16.923], [0.64, 10.018, 6.723], [0.274, 8.526, 6.232], [4.538, 0.976, 7.391], [0.272, 1.062, 10.037], [1.712, 7.989, 5.594], [8.658, 0.285, 12.393], [6.82, 4.107, 14.48], [2.153, 5.705, 21.915], [0.334, 2.294, 19.181], [10.126, 2.21, 21.708], [5.958, 0.364, 19.98], [2.154, 9.206, 21.918], [4.573, 2.41, 19.591], [7.318, 7.477, 18.566], [3.568, 7.356, 19.313], [9.847, 5.658, 19.554], [8.163, 9.306, 18.205], [3.619, 9.204, 23.315], [6.284, 0.461, 22.214], [7.399, 2.212, 21.916], [4.871, 5.71, 21.731], [6.284, 7.459, 22.214], [5.02, 3.79, 17.975], [4.914, 0.458, 23.688], [4.803, 1.1, 17.906], [7.73, 3.961, 23.732], [9.589, 9.611, 19.688], [9.241, 3.666, 18.92], [0.976, 4.224, 20.0], [7.396, 9.211, 21.919], [1.106, 6.987, 19.866], [3.619, 2.204, 23.316], [8.876, 2.209, 23.296], [10.168, 7.46, 23.663], [7.728, 0.462, 23.731], [10.125, 5.709, 21.708], [3.618, 5.704, 23.313], [4.871, 9.21, 21.732], [9.031, 7.652, 19.793], [2.838, 0.864, 17.254], [2.471, 7.454, 23.732], [0.626, 0.481, 20.118], [2.471, 3.954, 23.731], [4.915, 7.456, 23.689], [1.04, 0.455, 22.196], [3.22, 2.969, 16.143], [2.786, 5.469, 19.756], [1.039, 3.954, 22.194], [2.992, 9.766, 18.561], [2.471, 0.454, 23.736], [7.209, 4.054, 18.402], [8.876, 5.708, 23.296], [0.502, 2.843, 15.167], [7.833, 5.661, 19.36], [10.17, 3.956, 23.664], [7.092, 1.622, 14.061], [10.167, 0.459, 23.664], [4.915, 3.958, 23.69], [6.123, 7.673, 20.1], [4.872, 2.211, 21.733], [3.648, 3.934, 20.395], [4.605, 5.146, 15.779], [4.721, 9.098, 19.583], [2.77, 5.08, 17.806], [2.154, 2.203, 21.918], [9.798, 0.069, 16.759], [1.039, 7.456, 22.194], [8.875, 9.209, 23.296], [6.71, 0.314, 17.793], [7.398, 5.71, 21.917], [1.278, 10.258, 16.111], [10.122, 6.225, 17.607], [7.729, 7.459, 23.73], [6.284, 3.96, 22.214], [10.124, 9.209, 21.708], [0.63, 1.853, 17.172], [3.836, 0.672, 15.46], [6.355, 3.454, 20.028], [0.213, 9.158, 18.112], [1.91, 8.082, 18.293], [5.765, 8.961, 17.896], [9.072, 4.003, 15.994], [8.196, 0.068, 14.137], [8.342, 6.416, 14.91], [2.563, 2.072, 18.882], [5.68, 7.227, 14.559], [9.132, 7.665, 13.898], [4.871, 9.229, 12.916], [7.438, 8.79, 13.56], [1.952, 1.984, 14.192], [7.869, 2.746, 15.443], [9.371, 1.468, 15.246], [0.98, 4.711, 15.547], [10.05, 5.698, 15.902], [6.178, 3.03, 12.776], [7.648, 10.438, 16.05], [1.377, 8.708, 15.102], [9.126, 0.925, 18.566], [6.274, 5.742, 15.382], [6.82, 5.906, 17.144], [10.039, 3.119, 13.425], [5.976, 4.54, 11.536]]}, "structure_after_r2SCAN": {"cell_angstrom": [10.5, 10.5, 29.0], "elements": "O Si Si Si O O O Si O O O O O O O Si O O Si Si O O Si O O Si O O Si O Si O Si O Si O O O Si O O O O O Si Si O O O Si O O O O Si O O Si O O O O O Si O Si O Si Si Si O O O O Hf O O O Hf Hf O Hf O Hf Hf O O Hf O O O O Hf O O O O Hf Hf O O O Hf O O Hf O O O O Hf O Hf Hf O O Hf Hf Hf O O O O O O O O O Hf O O Hf Hf Hf Hf O O O O Hf O O O O O Sn O O Ti O O O Ti O O O Ti O O Ti Sn O Ti O Ti O O O", "tags": "000101011001010100111011011100010111100000010000100101010111101011000101121212111112222212121112122222221121222112121211212212111121221211222111111111111111111111111111", "positions_angstrom": [[7.743, 0.365, 5.597], [9.655, 6.299, 8.216], [7.18, 1.645, 6.472], [6.009, 7.801, 13.233], [1.966, 5.513, 5.8], [2.72, 4.053, 9.746], [10.245, 7.582, 7.431], [2.241, 9.475, 10.354], [0.743, 10.032, 10.638], [6.762, 8.245, 5.403], [7.498, 1.3, 8.05], [9.206, 0.966, 9.93], [8.402, 5.485, 7.566], [7.223, 1.968, 16.952], [0.429, 5.288, 8.138], [8.057, 0.637, 11.012], [3.124, 0.401, 6.824], [3.268, 7.054, 7.562], [3.424, 9.052, 12.323], [2.334, 4.948, 11.064], [9.823, 9.089, 14.632], [9.973, 4.476, 5.846], [5.147, 5.698, 11.2], [6.078, 6.767, 12.005], [5.882, 6.712, 7.39], [10.1, 6.018, 11.001], [2.46, 8.72, 13.576], [7.133, 10.08, 10.177], [1.796, 0.036, 7.694], [5.55, 1.588, 6.273], [4.544, 6.226, 8.148], [2.814, 8.127, 11.081], [3.195, 3.532, 8.24], [9.31, 6.643, 9.737], [0.198, 3.375, 11.977], [7.192, 1.936, 11.366], [9.716, 4.455, 11.236], [1.057, 1.199, 8.588], [6.973, 10.341, 8.599], [4.412, 6.795, 5.264], [4.245, 4.676, 7.766], [9.366, 8.758, 5.412], [4.045, 2.17, 8.349], [1.198, 6.075, 10.721], [7.913, 9.271, 5.992], [8.308, 4.665, 6.168], [7.144, 5.593, 5.365], [2.264, 9.379, 8.739], [3.638, 5.589, 11.78], [2.872, 6.86, 5.984], [5.365, 10.351, 8.241], [4.943, 6.286, 9.706], [7.734, 9.245, 7.641], [3.192, -0.095, 11.397], [6.051, 6.814, 5.778], [0.637, 2.17, 11.015], [7.751, 3.126, 6.142], [3.47, 1.726, 14.524], [0.254, 6.803, 14.71], [4.407, 2.386, 13.417], [2.293, 7.353, 16.263], [1.903, 3.441, 7.228], [9.606, 6.921, 12.252], [0.908, 4.65, 6.705], [1.629, 4.091, 12.249], [3.889, 3.903, 16.814], [0.64, 10.018, 6.723], [0.274, 8.526, 6.232], [4.538, 0.976, 7.391], [0.299, 0.977, 10.026], [1.712, 7.989, 5.594], [8.698, -0.002, 12.359], [6.851, 3.807, 14.383], [2.02, 5.221, 21.811], [0.366, 1.835, 19.016], [9.993, 1.725, 21.604], [5.603, -0.006, 19.908], [2.021, 8.721, 21.814], [4.53, 1.915, 19.474], [7.265, 7.089, 18.575], [3.472, 6.921, 19.202], [9.821, 5.179, 19.431], [7.724, 9.132, 18.974], [3.487, 8.72, 23.211], [6.151, -0.023, 22.109], [7.266, 1.728, 21.812], [4.738, 5.226, 21.627], [6.151, 6.975, 22.11], [5.036, 3.354, 17.84], [4.782, -0.026, 23.584], [4.84, 0.686, 17.685], [7.597, 3.477, 23.628], [9.604, 9.164, 19.564], [9.22, 3.219, 18.775], [0.941, 3.754, 19.89], [7.264, 8.726, 21.814], [1.051, 6.551, 19.794], [3.486, 1.719, 23.211], [8.743, 1.725, 23.192], [10.036, 6.975, 23.559], [7.595, -0.022, 23.627], [9.992, 5.224, 21.604], [3.485, 5.22, 23.209], [4.738, 8.725, 21.628], [9.079, 7.18, 19.531], [2.922, 0.441, 17.054], [2.338, 6.969, 23.628], [0.626, 0.037, 20.005], [2.339, 3.47, 23.627], [4.782, 6.971, 23.584], [0.907, -0.03, 22.092], [3.25, 2.605, 15.994], [2.759, 5.011, 19.693], [0.906, 3.47, 22.089], [2.94, 9.3, 18.361], [2.338, -0.03, 23.632], [7.169, 3.628, 18.325], [8.743, 5.224, 23.192], [0.512, 2.533, 15.02], [7.792, 5.224, 19.296], [10.037, 3.472, 23.56], [7.026, 1.214, 14.069], [10.034, -0.025, 23.56], [4.782, 3.474, 23.585], [5.971, 7.144, 19.998], [4.739, 1.727, 21.628], [3.606, 3.446, 20.264], [4.629, 4.802, 15.694], [4.631, 8.645, 19.448], [2.784, 4.647, 17.73], [2.021, 1.719, 21.813], [9.964, -0.246, 16.562], [0.906, 6.971, 22.089], [8.742, 8.724, 23.192], [6.714, -0.145, 17.706], [7.265, 5.225, 21.812], [1.414, 9.838, 15.994], [10.291, 5.759, 17.519], [7.596, 6.975, 23.626], [6.151, 3.476, 22.11], [9.992, 8.725, 21.604], [0.682, 1.514, 16.952], [3.855, 0.334, 15.208], [6.316, 2.969, 19.919], [0.075, 8.661, 17.865], [1.819, 7.601, 18.152], [5.74, 8.516, 17.761], [9.1, 3.668, 15.893], [8.197, -0.23, 14.072], [8.354, 6.112, 14.907], [2.545, 1.585, 18.715], [5.676, 6.981, 14.582], [9.151, 7.395, 13.91], [4.947, 8.942, 12.831], [7.454, 8.512, 13.569], [1.936, 1.681, 14.017], [7.89, 2.422, 15.347], [9.343, 1.134, 15.085], [1.028, 4.37, 15.392], [10.091, 5.333, 15.804], [6.148, 2.84, 12.715], [7.874, 9.84, 16.154], [1.449, 8.284, 14.982], [9.273, 0.457, 18.346], [6.287, 5.454, 15.334], [6.818, 5.546, 17.08], [9.98, 2.936, 13.336], [5.851, 4.27, 11.407]]}, "run_times": ["melt and quench of 2 cells with the learned potential PET-MAD, 64 runs (168 atoms): 2,200 to 5,316 s each on 4 vCPUs (AMD EPYC, Intel Xeon).", "r²SCAN relaxation, 128 runs (168 atoms): 105 to 1,274 s each on 16 vCPUs (AMD EPYC, Intel Xeon).", "HSE06 single point, 4 runs (168 atoms): 670 to 1,073 s each on 16 vCPUs (AMD EPYC, Intel Xeon)."]}